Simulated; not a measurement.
{"formula": "Mg2CrV3S8", "space_group": "R-3m", "property": "band gap", "method": {"name": "HSE06, without phonons or spin–orbit coupling", "program": "dft", "known_error": "In our tests on 44 magnetic insulators of 3d metals, HSE06 missed the measured gap, mostly an edge of absorption, by 0.7 eV on average, and was usually too wide."}, "notes": ["HSE06 can open a false gap in a magnetic chalcogenide, pnictide or intermetallic compound of V, Cr, Fe, Co or Ni that is really a metal, or make a real gap far too wide: in one of our tests three times the measured one.", "The remaining notes are on the crystal's structure and ground state.", "r²SCAN can choose the wrong magnetic order, or give one to a crystal that really has none."], "caution": "The crystal's structure or ground state is in some doubt; see the notes after the results.", "values": {"band_gap_eV": 1.91, "gap_type": "direct", "valence_top_at": "Γ", "conduction_bottom_at": "Γ", "least_direct_gap_eV": 1.91}, "structure": {"cell": {"a": 7.176, "c": 18.021}, "sites": [["Mg", "6c", 0, 0, 0.3744], ["Cr", "3a", 0, 0, 0], ["V", "9d", 0.5, 0, 0.5], ["S", "6c", 0, 0, 0.2389], ["S", "18h", 0.1503, 0.8497, 0.0855]], "relaxed_in": "r²SCAN", "starting_structure": "a calculated one from the Alexandria database"}, "ground_state": {"method": "r²SCAN", "program": "dft", "energy_above_hull_meV_per_atom": 42, "band_gap_eV": 0.28, "magnetic_order": "ferromagnetic"}, "notes_on_the_results": {"notes": ["Both edges belong to the majority spin.", "The remaining notes are on the crystal's structure and ground state.", "The crystal's relaxation began in space group R3m with 14 atoms in the primitive cell, and ended within 0.03 Å of the higher symmetry of space group R-3m.", "Calculated moments can open a gap as narrow as this crystal's in one that is really a metal, as r²SCAN's do in TaSe₂, though a real gap may also be wider."]}, "run_times": {"this_property": ["HSE06 single point with band energies (14 atoms, 3×3×3 k-mesh, bands at 5 k-points, spin-polarised): 45 s on 16 vCPUs (AMD EPYC)."]}}